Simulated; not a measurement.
{"material": "amorphous Ta₅₆W₂₅Ge₁₉ oxide", "family": "optical oxide films and glasses", "design": {"base": "Ta", "second": "Ge", "second_percent": 19, "third": "W", "third_percent": 25, "fourth": null, "fourth_percent": 0}, "nominal_atomic_percent": {"Ge": 5.38, "O": 71.67, "Ta": 15.86, "W": 7.08}, "method": "One cell of this glass, which learned potentials quenched from the melt and DFT then relaxed. One cell's values scatter about the glass's. Springs kept the hot anions from pairing. So fast a quench leaves more disorder than a real glass has, and the composition may really crystallise or unmix. VASP then calculated the cells in r²SCAN+rVV10 at one k-point, without spin. A learned potential proposes how the ions follow a strain or a field, and directions in which it slides are pinned. That can leave one cell's modulus a fifth too high. The moduli are Voigt's averages, an upper bound. Neighbours are counted within 1.32 times the cation's usual distance to its three nearest anions, and their means are over the cations. The mean bond length averages each kind of bond's median. The formation energy is from the elements' crystals and molecules, with no correction. The electrons' responses are plain r²SCAN's. The spectrum is of independent electrons on a finer mesh, with the empty bands raised by HSE06's shift. Tauc's line is fitted where α is 30,000 to 200,000 per cm, and no gap is given where it ends well below the cells' lowest transitions. The index is at 633 nm, from ε∞ in a finite field, with that spectrum's dispersion.", "check_against_measurements": {"summary": "Against measurements on dense films and bulk glasses of oxides and oxynitrides, this method's mean error, and its root-mean-square error in a change, were: density 1% low and 5% (45 cases); Young's modulus 18% low and 21% (29 cases); index 1% high and 3% (34 cases); dielectric constant κ 3% low and 37% (76 cases); Tauc gap 13% low and 23% (31 cases, and 1 with no value). Over amorphous materials of all sorts, they were 1% high and 2% for 50 bond lengths, and 1% high and 13% for 53 coordination numbers. No formation energy or thermal conductivity was compared.", "properties": {"density": {"bar": "met", "least_change_taken_as_resolved": "12%"}, "Young's modulus": {"bar": "missed, with an error in a change of 21% (23% among films), against a bar of 11% and 64% for predicting no change", "least_change_taken_as_resolved": "26%"}, "refractive index": {"bar": "missed, with an error in a change of 4.1% among films, against a bar of 3.5% and 19% for predicting no change", "least_change_taken_as_resolved": "7%"}, "dielectric constant κ": {"bar": "missed, with an error in a change of 37% (45% among films), against a bar of 15% and 90% for predicting no change", "least_change_taken_as_resolved": "57%"}, "Tauc gap": {"bar": "missed, with an error in a change of 23%, against a bar of 9% and 39% for predicting no change", "least_change_taken_as_resolved": "26%"}, "mean bond length": {"bar": "missed, with an error in a change of 2.7% among films, against a bar of 2% and 22% for predicting no change", "least_change_taken_as_resolved": "4%"}, "mean coordination number": {"bar": "missed, with an error in a change of 13% (15% among films), against a bar of 10% and 69% for predicting no change", "least_change_taken_as_resolved": "17%"}}}, "atoms_in_the_cell": {"Ge": 6, "O": 73, "Ta": 16, "W": 7}, "density_g_per_cm3": 6.362, "youngs_modulus_gpa": 67.588, "mean_coordination": 5.379, "mean_bond_length_angstrom": 1.903, "formation_energy_ev_per_atom": -2.559, "static_dielectric_constant": 13.691, "refractive_index": 1.976, "tauc_gap_ev": 4.436, "bulk_modulus_gpa": 38.669, "shear_modulus_gpa": 27.959, "electronic_dielectric_constant": 3.743, "hse06_gap_between_levels_at_gamma_ev": 4.282, "failures": [], "structure_from_the_learned_potential": {"cubic_cell_side_angstrom": 11.715, "positions_angstrom": {"Ge": [[7.903, 3.174, 3.11], [0.434, 0.148, 1.411], [1.391, 6.431, 7.054], [0.992, 10.683, 4.448], [10.501, 9.4, 3.172], [8.971, 10.632, 7.175]], "O": [[4.78, 2.001, 0.936], [4.382, 10.173, 6.577], [7.528, 2.612, 0.231], [6.095, 3.805, 6.806], [0.863, 2.683, 5.689], [3.26, 3.796, 6.675], [7.227, 2.802, 4.655], [9.867, 9.243, 8.08], [0.121, 10.713, 2.725], [11.616, 9.29, 4.608], [5.831, 3.538, 10.449], [0.34, 9.309, 10.695], [9.673, 7.831, 3.464], [7.635, 5.966, 3.772], [11.253, 5.941, 2.531], [10.377, 2.574, 0.927], [7.801, 10.861, 8.456], [0.791, 4.732, 7.323], [1.964, 3.631, 9.449], [6.722, 8.079, 5.372], [8.819, 1.246, 10.39], [9.484, 2.271, 5.978], [11.594, 7.385, 6.998], [1.892, 6.444, 8.756], [4.995, 6.863, 2.316], [9.398, 10.353, 10.42], [4.726, 7.293, 11.243], [9.183, 6.682, 5.728], [2.564, 10.365, 3.415], [4.414, 4.754, 0.776], [6.547, 3.852, 2.213], [7.89, 11.394, 0.533], [4.374, 7.83, 4.962], [4.618, 10.702, 1.424], [8.789, 9.251, 6.001], [2.781, 1.361, 7.429], [9.19, 6.644, 8.35], [10.516, 9.052, 1.412], [2.244, 6.132, 2.445], [6.563, 9.494, 10.657], [1.919, 6.179, 5.373], [4.675, 6.262, 7.12], [2.629, 8.096, 7.023], [9.8, 7.643, 10.838], [10.504, 11.479, 6.942], [9.574, 5.225, 0.328], [0.271, 3.62, 3.04], [5.333, 8.273, 8.332], [2.316, 6.19, 11.348], [2.964, 8.435, 1.215], [5.388, 1.083, 6.201], [1.993, 10.902, 5.877], [10.668, 0.055, 0.547], [8.519, 4.121, 9.72], [5.111, 5.254, 4.57], [8.413, 1.616, 2.491], [7.567, 2.136, 8.007], [0.559, 4.423, 0.152], [1.847, 11.091, 0.609], [3.063, 1.248, 4.558], [8.016, 0.071, 6.055], [11.197, 5.418, 4.896], [0.032, 2.06, 7.955], [6.335, 0.839, 10.079], [1.328, 1.417, 2.184], [0.203, 0.652, 4.604], [9.048, 10.348, 3.549], [7.368, 6.63, 10.25], [6.958, 8.484, 2.932], [9.315, 4.243, 2.987], [11.11, 5.522, 9.788], [6.338, 10.67, 4.398], [2.49, 3.9, 3.954]], "Ta": [[7.542, 11.142, 10.329], [7.401, 2.524, 9.858], [1.241, 5.258, 10.134], [10.925, 4.291, 1.382], [6.06, 6.94, 3.878], [9.253, 5.768, 10.266], [1.132, 5.329, 3.807], [5.984, 7.84, 10.067], [7.197, 1.716, 6.212], [11.024, 1.431, 6.283], [1.603, 3.082, 7.632], [9.671, 6.031, 3.932], [8.963, 1.229, 0.709], [3.569, 0.325, 6.143], [3.546, 6.49, 1.09], [1.545, 2.27, 3.902]], "W": [[5.666, 3.402, 0.617], [4.314, 8.365, 6.668], [10.463, 9.228, 11.312], [9.832, 7.701, 7.104], [7.551, 9.487, 4.333], [4.738, 4.727, 6.248], [3.033, 10.154, 1.671]]}}, "structure_relaxed_by_dft": {"cubic_cell_side_angstrom": 11.473, "positions_angstrom": {"Ge": [[7.612, 3.18, 2.991], [0.104, 0.456, 1.399], [1.587, 6.408, 7.078], [0.978, 10.506, 4.361], [10.296, 9.265, 3.059], [8.849, 10.443, 6.993]], "O": [[4.602, 1.979, 0.909], [4.528, 9.943, 6.436], [7.318, 2.544, 0.138], [6.244, 3.716, 6.741], [0.968, 2.837, 5.674], [3.378, 3.557, 6.595], [6.827, 2.732, 4.459], [9.84, 9.176, 7.896], [11.277, 10.879, 2.83], [11.376, 9.109, 4.505], [5.607, 3.516, 10.112], [0.154, 9.157, 10.166], [9.49, 7.665, 3.246], [7.474, 5.879, 3.704], [11.054, 5.682, 2.386], [10.511, 1.965, 1.182], [7.563, 10.568, 8.19], [1.026, 4.7, 7.604], [2.134, 3.387, 9.433], [6.393, 8.121, 5.36], [8.568, 1.084, 10.151], [9.213, 2.331, 5.67], [11.442, 7.19, 6.963], [2.066, 6.495, 8.798], [4.94, 6.78, 2.08], [8.816, 9.756, 10.321], [4.394, 6.978, 10.776], [9.029, 6.541, 5.647], [2.351, 10.174, 3.176], [4.093, 4.67, 0.717], [6.38, 3.974, 2.02], [7.393, 11.135, 0.544], [4.202, 7.55, 4.689], [4.232, 10.819, 1.112], [8.665, 9.044, 5.85], [2.739, 1.161, 7.454], [8.948, 6.659, 8.318], [10.917, 8.803, 1.446], [2.202, 6.237, 2.523], [6.004, 9.359, 10.435], [2.006, 5.948, 5.413], [4.682, 6.056, 6.911], [2.785, 7.934, 6.892], [9.686, 7.344, 11.012], [10.295, 11.426, 6.742], [9.34, 4.694, 0.329], [0.357, 3.469, 3.094], [5.522, 7.983, 8.029], [1.93, 6.079, 11.242], [2.823, 8.426, 0.925], [5.378, 1.07, 6.266], [2.11, 10.542, 5.721], [10.155, 11.131, 0.505], [8.252, 4.089, 9.405], [5.096, 5.071, 4.406], [8.126, 1.613, 2.409], [7.696, 1.909, 7.81], [0.535, 4.06, 0.095], [1.391, 11.027, 0.427], [3.244, 1.209, 4.543], [7.828, 11.391, 5.717], [11.027, 5.37, 4.816], [0.02, 2.133, 7.887], [6.047, 0.848, 9.709], [1.497, 1.311, 2.228], [0.433, 0.768, 4.707], [8.761, 10.171, 3.342], [7.221, 6.505, 10.319], [6.826, 8.426, 2.938], [9.134, 4.075, 2.971], [10.849, 5.355, 9.585], [5.984, 10.658, 4.13], [2.645, 3.873, 3.83]], "Ta": [[7.166, 10.836, 10.032], [7.205, 2.478, 9.583], [1.21, 5.057, 9.813], [10.774, 3.998, 1.418], [5.873, 6.881, 3.683], [9.038, 5.653, 10.175], [1.214, 5.223, 3.806], [5.805, 7.61, 9.853], [7.158, 1.697, 6.037], [10.822, 1.64, 6.167], [1.767, 2.898, 7.625], [9.476, 5.918, 3.823], [8.611, 1.021, 0.677], [3.619, 0.226, 6.108], [3.31, 6.484, 0.979], [1.738, 2.211, 3.875]], "W": [[5.41, 3.411, 0.512], [4.481, 8.136, 6.407], [10.269, 9.073, 11.186], [9.689, 7.577, 7.004], [7.283, 9.559, 4.328], [4.82, 4.512, 6.078], [2.694, 10.157, 1.392]]}}, "run_times": ["melt and quench on the learned potential PET-MAD-S 1.6, 5 runs (99 to 102 atoms): 8,403 to 9,998 s each on 4 vCPUs (AMD EPYC).", "r²SCAN+rVV10 relaxation in VASP, 6 runs (99 to 102 atoms): 1,021 to 2,300 s each on 16 vCPUs (AMD EPYC).", "r²SCAN response to a field in VASP, 4 runs (99 to 102 atoms): 1,835 to 3,441 s each on 16 vCPUs (AMD EPYC, Intel Xeon).", "r²SCAN response to a field in VASP (again, by damped steps, as the Born charges had missed their sum rule) (99 atoms): 3,712 s on 16 vCPUs (AMD EPYC).", "r²SCAN+rVV10 force constants in VASP, 4 runs (99 to 102 atoms): 990 to 2,178 s each on 16 vCPUs (AMD EPYC, Intel Xeon).", "r²SCAN+rVV10 elastic constants in VASP, 6 runs (99 to 102 atoms): 1,850 to 2,971 s each on 16 vCPUs (AMD EPYC, Intel Xeon).", "HSE06 levels in VASP, 4 runs (99 to 102 atoms): 223 to 545 s each on 16 vCPUs (AMD EPYC, Intel Xeon).", "r²SCAN optical spectrum in VASP, 4 runs (99 to 102 atoms): 532 to 1,322 s each on 16 vCPUs (AMD EPYC, Intel Xeon).", "melt and quench on the learned potential PET-MAD-S 1.6 (with VASP's single points, to correct its pressure) (102 atoms): 10,671 s on 4 vCPUs (AMD EPYC)."]}